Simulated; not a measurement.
{"formula": "BaSi2", "space_group": "P6/mmm", "property": "orbital make-up of the electronic states", "method": {"name": "r²SCAN, with Löwdin's projections of the states", "program": "our DFT code", "known_error": "In our tests on 61 crystals, our DFT code and VASP agreed within 0.05 eV on a centre and 1 point on a share nine times in ten, but another choice of orbitals often changes a share by 10 to 60% of itself, and typically moves a centre by 0.1 eV, or by 0.3 for an early metal's d and 0.7 for a metal's p."}, "notes": ["Our DFT code projects the states on free atoms' orbitals, made orthogonal by Löwdin's method, and our own script averages over energy, so counts and shares are approximate.", "A shell's centre is the mean energy of the middle 80% of its filled states, over all its element's atoms, and its marks are the means around their 10% and 90% points. Its count includes its share of the bonds, so a formally empty shell has one too.", "Energies are from the Fermi level, and states are counted down to −17 eV. A shell may have gaps between its marks, so its centre is a mean and needn't be a level. Weight in a distant band can pull a mark far out, and the centre too.", "Densities of states are of both spins, and are converged to about 5%, except beside narrow peaks and in dips. Those at the Fermi level are averaged over about 0.1 eV, so beside a steep edge they take in its tail.", "The rest of the states lies in shells that aren't named, such as most elements' outer s, or in no orbital, as between the atoms. Most metals' empty p shells aren't projected on, so their neighbours' counts and shares take in part of that weight.", "The empty d shell of Ba is projected on for the shares, and not for the counts.", "The d shell of Ba is wide enough to take in part of the neighbours' states, so its weight at the Fermi level can be too high.", "These states are calculated without spin–orbit coupling, which would split Ba 5p.", "The remaining notes are on the crystal's structure and ground state.", "A real form can lie above another if it is made at high pressure or temperature. DFT can also misrank two forms, as r²SCAN puts rutile above anatase, and hcp Co above bcc."], "caution": "The crystal's structure or ground state is in some doubt; see the notes after the results.", "values": {"filled_shells": {"Ba 5p": {"electrons_per_atom": 6.0, "centre_eV": -13.73, "lower_mark_eV": -14.1, "upper_mark_eV": -12.6}, "Si 3p": {"electrons_per_atom": 3.3, "centre_eV": -3.68, "lower_mark_eV": -8.9, "upper_mark_eV": -0.9}}, "states_at_the_fermi_level_per_eV_per_atom": 0.62, "mean_states_per_eV_per_atom_in_ranges_from_the_fermi_level": {"−1.5 to 0 eV": 0.43, "−0.3 to 0 eV": 0.56, "0 to 0.3 eV": 0.59, "0 to 1.5 eV": 0.46}, "shares_at_the_fermi_level_percent": {"Si 3p": 40, "Ba 5d": 29, "the rest": 31}, "states_at_the_fermi_level_per_eV_per_atom_of_its_element": {"Ba 5d": 0.53, "Si 3p": 0.37}}, "structure": {"cell": {"a": 4.13, "c": 5.113}, "sites": [["Ba", "1a", 0, 0, 0], ["Si", "2d", "1/3", "2/3", 0.5]], "relaxed_in": "r²SCAN", "starting_structure": "a calculated one from the Materials Project"}, "ground_state": {"method": "r²SCAN", "program": "our DFT code", "energy_above_hull_meV_per_atom": 63, "magnetic_order": "none"}, "notes_on_the_results": {"notes": ["Within 1.5 eV of the Fermi level the density of states, per eV and atom and averaged over about 0.1 eV, is highest (0.65) at +0.05 eV. It stays above half of that from −1.43 to +1.18 eV. Within 1.5 eV of the Fermi level it is lowest (0.26) at the lower end of that range.", "The remaining notes are on the crystal's structure and ground state.", "The crystal lies 63 meV per atom above another structure of this formula, one from the Materials Project in space group Pnma."]}, "run_times": {"this_property": ["Our DFT code, r²SCAN single point with density of states, 2 runs (3 atoms, 700 k-points, 4,212-point k-mesh for the density of states): 8 to 9 s each on 4 vCPUs (AMD EPYC).", "Of these, the runs added for the analysis of the shells (methods run: r²SCAN) used 32 vCPU-seconds.", "Of these, the runs added for the analysis of the Fermi level (methods run: r²SCAN) used 36 vCPU-seconds.", "A calculation may also rest on runs that weren't added for it."]}}